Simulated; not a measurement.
{"formula": "Ba2Sn3Bi4", "space_group": "P-1", "property": "optical response and colour of a metal", "method": {"name": "r²SCAN+rVV10", "program": "dft", "known_error": "In our tests on 21 metals, its reflectance near 633 nm missed the measured one by 4 percentage points in the median, but by 19 to 28 in copper, TiN and AuAl₂, and in an earlier test by 38 in VN."}, "notes": ["The spectrum is that of independent particles, without local fields or spin–orbit coupling. The free electrons' damping isn't calculated, but taken as 0.1 eV. The transitions between bands are smeared by 0.1 eV, and their lifetimes, which would smooth peaks and dips, are left out.", "A reflectance is a flat surface's at normal incidence, and the colour is that of its mirror reflection in daylight. They and ε are means over polarisations. The film is free-standing and has that mean ε, and the sunlight is AM1.5G. The sphere is far smaller than the wavelength, and a value for a range is a mean over photon energy. The dip is the lowest clear local minimum from 390 to 750 nm, and its place is only rough.", "The lowest plasmon is taken as the first energy at which ε₁ rises through zero with an ε₂ under 2, or under 5 if that zero is sharp. The strongest peak of energy loss can lie far higher. Over 8 eV ε₁ often grazes zero, so the plasmon can be many eV wide, and another zero could have counted. Its energy hasn't been tested against measurement.", "The remaining notes are on the crystal's structure and ground state.", "The crystal's structure is within 0.1 Å of space group C2/m."], "caution": "The crystal's structure or ground state is in some doubt; see the notes after the results.", "structure": {"cell": {"a": 4.563, "b": 6.901, "c": 10.874, "alpha": 99.62, "beta": 89.68, "gamma": 70.73}, "sites": [["Ba", "2i", 0.2461, 0.5123, 0.7165], ["Sn", "1a", 0, 0, 0], ["Sn", "2i", 0.4248, 0.1432, 0.4135], ["Bi", "2i", -0.0397, 1.0824, 0.7273], ["Bi", "2i", 0.3362, 0.3269, 0.0168]], "relaxed_in": "r²SCAN+rVV10", "starting_structure": "a calculated one from the Alexandria database"}, "values": {"unscreened_plasma_energy_of_free_electrons_eV": 3.44, "least_unscreened_plasma_energy_over_polarisations_eV": 2.51, "polarisation_of_plasmon_and_onset": "in the direction in which the crystal conducts best", "lowest_plasmon_eV": 11.27, "interband_onset_eV": null, "reflectance_percent": {"450 nm": 51, "550 nm": 50, "633 nm": 51, "650 nm": 51}, "permittivity_at_633_nm": {"ε1": 0.3, "ε2": 17}, "dip_in_reflectance": {"wavelength_nm": 400, "reflectance_percent": 48}, "interband_ε2": {"0.5 eV": 80, "0.75 eV": 42, "1 eV": 25, "1.25 eV": 19, "1.5 eV": 18, "2 eV": 16, "3 eV": 12, "5 eV": 5.4}, "colour_CIELAB": {"L*": 76, "a*": 1, "b*": 0, "C*": 1}, "sunlight_absorbed_by_an_opaque_piece_percent": 44, "daylight_through_a_10_nm_film_percent": 28, "width_of_hyperbolic_range_eV": 0.0, "absorption_of_a_small_sphere_in_water_um2_per_um3": {"400 to 700 nm": 17, "700 to 1350 nm": 6.4}, "mean_interband_ε2_from_800_to_2500_nm": 32}, "ground_state": {"method": "r²SCAN+rVV10", "program": "dft", "energy_above_hull_meV_per_atom": 60, "magnetic_order": "none"}, "notes_on_the_results": {"notes": ["The free electrons' plasma energy is 3.44 eV (4.2 along a, 3.4 at 22° from b and 2.5 nearly perpendicular to the ab plane). The plasmon is given for light polarised in the direction in which the crystal conducts best. With the transitions between bands, the lowest plasmon lies at 11.27 eV, where that polarisation's ε₁ rises through zero and ε₂, with the free electrons' part, is 0.46.", "For light polarised in the direction in which the crystal conducts best, the ε₂ of the transitions between bands is already over 1 at 0.3 eV, the lowest energy that is looked at, so no onset is given. A clear window, in which it stays under 1 just above the plasmon, is looked for only where the plasmon lies under 5 eV.", "At 633 nm, by axis, ε is −3.2 + 17i at 5° from a, −1.9 + 16i at 33° from b and 6.0 + 17i at 40° from c. Depending on the polarisation, the reflectance runs from 48 to 55%, a contrast of 7 points.", "The absorption of a small sphere of it in water has no strong, clear peak between 0.5 and 5 eV, but rises to 99 μm² per μm³ by 5 eV. The sphere's plasmon needs ε₁ near −3.5 and a small ε₂.", "From 0.72 eV to 2.60 eV, ε₁ is negative for one polarisation and positive for another, and that is the widest of several such stretches. But to count as hyperbolic it has to be larger in size than ε₂ in both, and no such range is 0.05 eV wide. Within that stretch it comes nearest at 1.24 eV, where ε is −18 + 18i along a and 11 + 19i nearly perpendicular to the ab plane.", "The remaining notes are on the crystal's structure and ground state.", "The crystal's relaxation moved far from the starting structure."]}, "run_times": {"this_property": ["r²SCAN+rVV10 single point with independent-particle optics (9 atoms, 192 k-points, 96-point k-mesh for the optics, 158 bands, k·p interpolation between the k-points): 66 s on 16 vCPUs (AMD EPYC)."]}}